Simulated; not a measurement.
{"formula": "Ag4Au3Ga", "space_group": "Immm", "property": "electric field gradients and quadrupole couplings", "method": {"name": "r²SCAN", "program": "dft", "known_error": "These runs use's own PAW data, which differ from the ground state's."}, "notes": ["The gradients are for atoms at rest. Vzz is the tensor's principal value of largest size. A coupling is the size of eQVzz/h, for the isotope's tabulated quadrupole moment Q (Stone, IAEA, INDC(NDS)-0833, 2021). A site's number counts its element's sites in the structure's order.", "Spin–orbit coupling is left out, which can move the gradients at and beside Au. In our tests it moved some heavy elements' by next to nothing, and Bi's in Bi₂Se₃ by over half."], "caution": "Some of these results are doubtful; see the notes after them.", "values": {"sites": {"Ag1": {"Vzz_1e21_V_per_m2": null}, "Ag2": {"Vzz_1e21_V_per_m2": 2.83, "asymmetry": 0.48}, "Au1": {"Vzz_1e21_V_per_m2": 6.99, "asymmetry": 0.21, "Vzz_axis": "along a", "isotope": "197Au", "quadrupole_coupling_size_MHz": 92.4, "highest_NQR_line_MHz": 46.5}, "Au2": {"Vzz_1e21_V_per_m2": 6.76, "asymmetry": 0.47, "Vzz_axis": "along a", "isotope": "197Au", "quadrupole_coupling_size_MHz": 89.4, "highest_NQR_line_MHz": 46.3}, "Ga": {"Vzz_1e21_V_per_m2": 1.69, "asymmetry": 0.61, "isotope": "69Ga", "quadrupole_coupling_size_MHz": 6.97, "highest_NQR_line_MHz": 3.7}}}, "structure": {"cell": {"a": 4.643, "b": 4.713, "c": 12.651}, "sites": [["Ag", "4i", 0, 0, 0.2493], ["Ag", "4j", 0.5, 0, 0.1228], ["Au", "2a", 0, 0, 0], ["Au", "4j", 0.5, 0, 0.3777], ["Ga", "2c", 0.5, 0.5, 0]], "relaxed_in": "r²SCAN", "starting_structure": "a calculated one from the Alexandria database"}, "ground_state": {"method": "r²SCAN", "program": "dft", "energy_above_hull_meV_per_atom": 79, "magnetic_order": "none"}, "notes_on_the_results": {"notes": ["In 10²¹ V/m², Vzz comes out as +0.46 (asymmetry 0.50) at Ag1. That isn't given as a value, since it changes much with the k-points.", "At Au2, a coarser mesh of k-points changes the gradient by 9%.", "By Löwdin's projections in the DFT code, Au1's d orbitals hold 9.77 electrons, and dxy + dx²−y² − (dxz + dyz)/2 − dz² is 0.00, with z along the axis of Vzz; Au2's d orbitals hold 9.74 electrons, and dxy + dx²−y² − (dxz + dyz)/2 − dz² is +0.03, with z along the axis of Vzz. These counts move charge from anions to cations, so they compare only between sites with like neighbours, and to about 0.03 electron. A positive imbalance makes Vzz more positive, but uneven p orbitals, which aren't counted, often outweigh it.", "The gradient at Au1 and Au2 is less sure than the known error says. Those of linear gold(I) were 11 to 38% too small, and those of square-planar gold(III) up to 1.9 mm/s off, most of all where the measured one is near zero.", "At Ag2 and Ga, a coarser mesh of k-points may change the gradient by up to a quarter, or by 0.04 × 10²¹ V/m² where it is small.", "The remaining notes are on the crystal's structure and ground state.", "The crystal's relaxation began in space group C2/m with 8 atoms in the primitive cell, and ended within 0.03 Å of the higher symmetry of space group Immm."]}, "run_times": {"this_property": ["r²SCAN single point with electric field gradients (8 atoms, 3,060 k-points): 51 s on 16 vCPUs (Intel Xeon).", "r²SCAN single point with electric field gradients on a coarser k-mesh as a check (8 atoms, 1,536 k-points): 70 s on 4 vCPUs (Intel Xeon).", "r²SCAN single point (8 atoms, 600 k-points): 17 s on 16 vCPUs (AMD EPYC).", "Together these used 23 vCPU-minutes."]}}